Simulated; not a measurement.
{"formula": "CaNiSn", "space_group": "P2_1/c", "property": "relaxed structure and formation energy", "method": {"name": "r²SCAN", "program": "dft", "known_error": "On alloys and other crystals with few anions or none in our tests, it missed measured formation enthalpies by 0.05 eV per atom and volumes by 1.5% on average. Its competing phases and elements may have used any of our builds. Put on one zero, their energies agreed within 0.13 meV per atom in nine of ten, but about one magnetic run in fifty ended in another state."}, "notes": ["A learned potential took the relaxation's first steps, and DFT finished it. No distortion of lower symmetry was looked for, except any that an order of spins or orbitals brings, so the crystal may be unstable against one.", "The values with spin–orbit coupling rest on a further run, with no atom moved. All the others leave it out.", "The hull is built from a list of measured and predicted phases of these elements, in the same method. Most of those were relaxed by a learned potential and then loosely by DFT, which in a few left the potential's cell as it was.", "In our tests the cohesive energies of 22 transition metals missed by 0.4 eV per atom on average, and a compound carries its elements' errors in proportion.", "The states at the Fermi level are averaged over about 0.1 eV.", "The formation energy is relative to fcc Ca, ferromagnetic fcc Ni and grey Sn.", "r²SCAN puts grey tin, the reference for Sn, about 0.1 eV per atom too far below white tin, the metal (against the real difference in Mehl et al., arXiv:2010.07168). So a metal's formation energy can be about 0.1 eV too high for each Sn atom, as our fit to measured intermetallics also finds, with a wide scatter. That changes its energy above the hull only where elemental Sn is a competing phase."], "values": {"formation_energy_eV_per_atom": -0.484, "energy_above_hull_meV_per_atom": 18, "cohesive_energy_eV_per_atom": 3.82, "band_gap_eV": 0.0, "states_at_fermi_level_per_eV_per_atom": 0.32, "unenhanced_sommerfeld_coefficient_mJ_per_K2_per_mol_of_atoms": 0.75, "density_g_per_cm3": 5.37, "volume_Å3_per_atom": 22.43, "magnetic_order": "none", "formation_energy_with_spin_orbit_eV_per_atom": -0.484, "band_gap_with_spin_orbit_eV": 0.0, "states_at_fermi_level_with_spin_orbit_per_eV_per_atom": 0.32, "dimensions_of_bonding": 3, "is_polar": false, "nearest_neighbours_Å": {"Ni–Sn": 2.46, "Ca–Ni": 2.83}, "neighbours": {"Ca": "4 Ni at 2.83 to 3.25 Å, 6 Sn at 3.30 to 3.52 Å and 1 Ca at 3.65 Å [1 more Sn at 3.70 Å]", "Ni": "3 Sn (1 at 2.46, 1 at 2.49 and 1 at 2.52 Å), 1 Ni at 2.49 Å and 4 Ca at 2.83 to 3.25 Å", "Sn": "3 Ni (1 at 2.46, 1 at 2.49 and 1 at 2.52 Å), 1 Sn at 3.25 Å and 6 Ca at 3.30 to 3.52 Å [1 more Ca at 3.70 Å]"}, "lowest_mixture_of_other_formulas": [{"formula": "Ca2NiSn2", "space_group": "C2/m", "share_of_atoms": 0.833, "formation_energy_eV_per_atom": -0.602, "structure_is_from": "OQMD"}, {"formula": "Ni", "share_of_atoms": 0.167}], "energy_above_that_mixture_meV_per_atom": 18}, "structure": {"cell": {"a": 6.401, "b": 6.387, "c": 8, "beta": 124.61}, "sites": [["Ca", "4e", 0.2095, 0.1418, 0.4195], ["Ni", "4e", 0.3733, 0.5887, 0.3322], ["Sn", "4e", 0.2523, 0.6372, 0.5754]], "relaxed_in": "r²SCAN", "before_relaxation": {"source": "a calculated one from the Alexandria database", "space_group": "P2_1/c", "cell": {"a": 6.461, "b": 6.418, "c": 8.032, "beta": 124.38}, "sites": [["Ca", "4e", 0.2109, 0.1428, 0.4211], ["Ni", "4e", 0.3704, 0.5845, 0.3283], ["Sn", "4e", 0.2479, 0.6372, 0.5726]]}}, "notes_on_the_results": {"notes": ["Another structure of this formula, one built by analogy with a form of CaPdSn, in space group Pnma, lies 14 meV per atom below the crystal. That structure has a formation energy of −0.498 eV per atom and 20.8 Å³ per atom, and is listed with 12 atoms in its primitive cell. On its own mesh of k-points, that structure's gap is zero in r²SCAN.", "No lower state came from starting with parallel spins."]}, "run_times": {"relaxation_and_ground_state": ["The learned potential PET-OMat, first guess at the structure, which DFT may not use (12 atoms): 11 s on 4 vCPUs (Intel Xeon).", "r²SCAN single point, 2 runs (12 atoms): 20 s (120 k-points, light settings) and 25 s (36 k-points, spin-polarised) on 4 vCPUs (Intel Xeon).", "r²SCAN single point, 3 runs (12 atoms): from 15 s (120 k-points, spin-polarised, light settings) to 22 s (320 k-points) on 16 vCPUs (Intel Xeon), summing to 53 s.", "r²SCAN relaxation (12 atoms, 150 k-points, 7 steps): 40 s on 16 vCPUs (Intel Xeon).", "r²SCAN single point with band energies (12 atoms, 168 k-points, bands at 264 k-points): 12 s on 16 vCPUs (AMD EPYC).", "r²SCAN single point with density of states (12 atoms, 72 k-points, 576-point k-mesh for the density of states): 19 s on 16 vCPUs (Intel Xeon).", "r²SCAN+SOC single point with density of states (12 atoms, 72 k-points, 576-point k-mesh for the density of states): 1.7 min on 16 vCPUs (Intel Xeon).", "Together these used 65 vCPU-minutes."]}}